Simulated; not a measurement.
{"formula": "Rh6SiB3", "space_group": "P2_1/m", "property": "relaxed structure and formation energy", "method": {"name": "r²SCAN", "program": "dft", "known_error": "On alloys and other crystals with few anions or none in our tests, it missed measured formation enthalpies by 0.05 eV per atom and volumes by 1.5% on average. Its competing phases and elements may have used any of our builds. Put on one zero, their energies agreed within 0.13 meV per atom in nine of ten, but about one magnetic run in fifty ended in another state."}, "notes": ["A learned potential took the relaxation's first steps, and DFT finished it. No distortion of lower symmetry was looked for, except any that an order of spins or orbitals brings, so the crystal may be unstable against one.", "The hull is built from a list of measured and predicted phases of these elements, in the same method. Most of those were relaxed by a learned potential and then loosely by DFT, which in a few left the potential's cell as it was.", "In our tests the cohesive energies of 22 transition metals missed by 0.4 eV per atom on average, and a compound carries its elements' errors in proportion.", "The states at the Fermi level are averaged over about 0.1 eV.", "A label such as Rh1 counts that element's sites, in the structure's order.", "Our list of phases has no other structure of this formula, so none was compared."], "values": {"formation_energy_eV_per_atom": -0.443, "energy_above_hull_meV_per_atom": 62, "cohesive_energy_eV_per_atom": 6.03, "band_gap_eV": 0.0, "states_at_fermi_level_per_eV_per_atom": 0.57, "unenhanced_sommerfeld_coefficient_mJ_per_K2_per_mol_of_atoms": 1.35, "density_g_per_cm3": 9.46, "volume_Å3_per_atom": 11.9, "magnetic_order": "none", "dimensions_of_bonding": 3, "is_polar": false, "nearest_neighbours_Å": {"Rh–B": 2.04, "Rh–Si": 2.38}, "neighbours": {"Rh1": "2 B at 2.38 Å, 3 Si (2 at 2.38 and 1 at 2.56 Å) and 9 Rh at 2.74 to 3.07 Å", "Rh2 and Rh3": "3 B at 2.06 to 2.27 Å, 2 Si at 2.40 to 2.43 Å and 7 Rh at 2.70 to 3.07 Å", "Rh4": "4 B (1 at 2.04, 2 at 2.13 and 1 at 2.20 Å) and 5 Rh (1 at 2.73, 2 at 2.82 and 2 at 2.97 Å) [RhB₄ tetrahedron, angles 99 to 124°]", "Rh5": "3 B (2 at 2.09 and 1 at 2.11 Å), 8 Rh at 2.65 to 2.97 Å and 1 Si at 2.71 Å", "Rh6": "4 B (2 at 2.08, 1 at 2.15 and 1 at 2.30 Å) and 6 Rh at 2.65 to 2.74 Å [RhB₄ tetrahedron, uneven bonds, angles 105 to 126°]", "Si": "8 Rh at 2.38 to 2.71 Å", "B1": "6 Rh at 2.04 to 2.27 Å [BRh₆ octahedron, uneven bonds, angles 77 to 108°]", "B2": "6 Rh at 2.13 to 2.22 Å [BRh₆ octahedron, angles 76 to 105°]", "B3": "7 Rh at 2.08 to 2.38 Å"}, "shortest_distances_of_other_pairs_Å": {"Si–Si": 3.39}, "lowest_mixture_of_other_formulas": [{"formula": "Rh4B3", "space_group": "R-3m", "share_of_atoms": 0.7, "formation_energy_eV_per_atom": -0.401, "structure_is_from": "OQMD"}, {"formula": "Rh2Si", "space_group": "Pnma", "share_of_atoms": 0.3, "formation_energy_eV_per_atom": -0.748, "structure_is_from": "the Materials Project"}], "energy_above_that_mixture_meV_per_atom": 62}, "structure": {"cell": {"a": 8.865, "b": 3.388, "c": 8.418, "beta": 109.65}, "sites": [["Rh", "2e", 0.0594, 0.25, 0.3935], ["Rh", "2e", 0.217, 0.25, 0.779], ["Rh", "2e", 0.4081, 0.25, 0.5718], ["Rh", "2e", 0.4374, 0.25, 0.0964], ["Rh", "2e", 0.7315, 0.25, 0.7275], ["Rh", "2e", 0.9099, 0.25, 0.0509], ["Si", "2e", 0.7835, 0.25, 0.4276], ["B", "2e", 0.4145, 0.25, 0.3298], ["B", "2e", 0.6685, 0.25, 0.0536], ["B", "2e", 0.9846, 0.25, 0.815]], "relaxed_in": "r²SCAN", "before_relaxation": {"source": "a calculated one from the Alexandria database", "space_group": "P2_1/m", "cell": {"a": 8.774, "b": 3.296, "c": 8.957, "beta": 109.67}, "sites": [["Rh", "2e", 0.049, 0.25, 0.3781], ["Rh", "2e", 0.2368, 0.25, 0.7974], ["Rh", "2e", 0.3957, 0.25, 0.5567], ["Rh", "2e", 0.4489, 0.25, 0.1094], ["Rh", "2e", 0.728, 0.25, 0.7387], ["Rh", "2e", 0.9091, 0.25, 0.0496], ["Si", "2e", 0.7917, 0.25, 0.4214], ["B", "2e", 0.4266, 0.25, 0.3333], ["B", "2e", 0.6627, 0.25, 0.0333], ["B", "2e", 0.9863, 0.25, 0.8117]]}}, "notes_on_the_results": {"notes": ["The formation energy is relative to fcc Rh, diamond Si and α-rhombohedral B.", "No lower state came from starting with parallel or opposed spins."]}, "run_times": {"relaxation_and_ground_state": ["The learned potential PET-MAD, first guess at the structure, which DFT may not use (20 atoms): 14 s on 4 vCPUs (AMD EPYC).", "r²SCAN single point (20 atoms, 48 k-points, spin-polarised): 41 s on 4 vCPUs (Intel Xeon).", "r²SCAN single point, 14 runs (20 atoms): from 10 s to 38 s (both of those: 144 k-points, spin-polarised, light settings) on 16 vCPUs, summing to 4.9 min.", "r²SCAN relaxation (20 atoms, 168 k-points, 10 steps): 55 s on 16 vCPUs (Intel Xeon).", "r²SCAN single point with band energies (20 atoms, 192 k-points, bands at 272 k-points): 17 s on 16 vCPUs (AMD EPYC).", "Together these used 1.7 vCPU-hours."]}}